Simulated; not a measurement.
{"formula": "Ta2Co3Si", "space_group": "P6_3/mmc", "property": "relaxed structure and formation energy", "method": {"name": "r²SCAN", "program": "dft", "known_error": "On alloys and other crystals with few anions or none in our tests, it missed measured formation enthalpies by 0.05 eV per atom and volumes by 1.5% on average. Its competing phases and elements may have used any of our builds. Put on one zero, their energies agreed within 0.13 meV per atom in nine of ten, but about one magnetic run in fifty ended in another state."}, "notes": ["A learned potential took the relaxation's first steps, and DFT finished it. No distortion of lower symmetry was looked for, except any that an order of spins or orbitals brings, so the crystal may be unstable against one.", "The values with spin–orbit coupling rest on a further run, with no atom moved and the spins started along c. All the others leave it out.", "The hull is built from a list of measured and predicted phases of these elements, in the same method. Most of those were relaxed by a learned potential and then loosely by DFT, which in a few left the potential's cell as it was.", "In our tests the cohesive energies of 22 transition metals missed by 0.4 eV per atom on average, and a compound carries its elements' errors in proportion.", "The states at the Fermi level are averaged over about 0.1 eV.", "The formation energy is relative to bcc Ta, ferromagnetic fcc Co (lower in r²SCAN than its usual form) and diamond Si.", "Our list of phases has no other structure of this formula, so none was compared.", "The relaxed crystal is itself among the listed phases, one from the Materials Project.", "r²SCAN puts the magnetic metals Cr, Fe and Co too low in energy beside many of their compounds, so one that has been made can seem unstable, most of all where that element is among its competing phases. In our tests, the formation energies of CoSb, Co₂P, Zr₂Co, HfCo₂, FeGe, FeSi and Cr₃Si lay about 0.1 to 0.2 eV per atom above measured ones, but those of Pt's alloys with Cr or Fe (CrPt₃, FePt, FePt₃ and Fe₃Pt) lay about as far below."], "caution": "Some of these results are doubtful; see the notes after them.", "values": {"formation_energy_eV_per_atom": -0.397, "energy_above_hull_meV_per_atom": 14, "cohesive_energy_eV_per_atom": 6.19, "band_gap_eV": 0.0, "states_at_fermi_level_per_eV_per_atom": 0.91, "unenhanced_sommerfeld_coefficient_mJ_per_K2_per_mol_of_atoms": 2.16, "density_g_per_cm3": 12.55, "volume_Å3_per_atom": 12.49, "magnetic_order": "ferromagnetic", "kind_of_order_is_decided_in_this_method": false, "net_moment_μB_per_formula_unit": 0.39, "formation_energy_with_spin_orbit_eV_per_atom": -0.402, "band_gap_with_spin_orbit_eV": 0.0, "states_at_fermi_level_with_spin_orbit_per_eV_per_atom": 0.92, "dimensions_of_bonding": 3, "is_polar": false, "nearest_neighbours_Å": {"Co–Si": 2.34, "Ta–Co": 2.69}, "neighbours": {"Ta": "9 Co (3 at 2.69 and 6 at 2.79 Å), 3 Si at 2.81 Å and 4 Ta (1 at 2.85 and 3 at 2.92 Å)", "Co": "2 Si at 2.34 Å, 4 Co (2 at 2.37 and 2 at 2.44 Å) and 6 Ta (2 at 2.69 and 4 at 2.79 Å) [icosahedron]", "Si": "6 Co at 2.34 Å and 6 Ta at 2.81 Å [icosahedron]"}, "shortest_distances_of_other_pairs_Å": {"Si–Si": 3.75}, "lowest_mixture_of_other_formulas": [{"formula": "Ta6Co16Si7", "space_group": "Fm-3m", "share_of_atoms": 0.483, "formation_energy_eV_per_atom": -0.483, "structure_is_from": "the Materials Project"}, {"formula": "TaCo", "space_group": "Pm-3m", "share_of_atoms": 0.367, "formation_energy_eV_per_atom": -0.207, "structure_is_from": "the Materials Project"}, {"formula": "TaCoSi", "space_group": "Pnma", "share_of_atoms": 0.15, "formation_energy_eV_per_atom": -0.676, "structure_is_from": "the Materials Project"}], "energy_above_that_mixture_meV_per_atom": 14}, "structure": {"cell": {"a": 4.806, "c": 7.494}, "sites": [["Ta", "4f", "1/3", "2/3", 0.0599], ["Co", "6h", 0.8308, 0.6616, 0.25], ["Si", "2a", 0, 0, 0]], "relaxed_in": "r²SCAN", "before_relaxation": {"source": "a calculated one from the Materials Project", "space_group": "P6_3/mmc", "cell": {"a": 4.806, "c": 7.501}, "sites": [["Ta", "4f", "1/3", "2/3", 0.0595], ["Co", "6h", 0.8309, 0.6618, 0.25], ["Si", "2a", 0, 0, 0]]}}, "notes_on_the_results": {"notes": ["The magnetic order is undecided, since the lowest states are too close to rank with confidence. DFT often gives a metal weak moments that the real one lacks, so this one's may not be real."]}, "run_times": {"relaxation_and_ground_state": ["The learned potential PET-OMat, first guess at the structure, which DFT may not use (12 atoms): 12 s on 4 vCPUs (AMD EPYC).", "r²SCAN single point, 6 runs (12 atoms): from 11 s (384 k-points, light settings) to 1.8 min (700 k-points, spin-polarised) on 4 vCPUs, summing to 4.0 min.", "r²SCAN single point, 10 runs (spin-polarised): from 18 s (12 atoms, 384 k-points, light settings) to 75 s (24 atoms, 192 k-points, light settings) on 16 vCPUs (AMD EPYC), summing to 7.3 min.", "r²SCAN relaxation, 2 runs (12 atoms): 26 s (700 k-points, 4 steps) and 45 s (320 k-points, spin-polarised, 5 steps) on 4 vCPUs (Intel Xeon).", "r²SCAN relaxation (24 atoms, 350 k-points, spin-polarised, 4 steps): 1.8 min on 16 vCPUs (AMD EPYC).", "r²SCAN single point with band energies (12 atoms, 700 k-points, bands at 138 k-points, spin-polarised): 39 s on 4 vCPUs (AMD EPYC 9R45).", "r²SCAN single point with density of states (12 atoms, 144 k-points, 1,152-point k-mesh for the density of states, spin-polarised): 47 s on 4 vCPUs (Intel Xeon Platinum 8488C).", "r²SCAN+SOC single point with density of states (12 atoms, 144 k-points, 1,152-point k-mesh for the density of states): 23 s on 16 vCPUs (AMD EPYC).", "Together these used 3.0 vCPU-hours."]}}